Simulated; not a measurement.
{"formula": "Gd2InGe2", "space_group": "P4/mbm", "property": "magnetic ground state among collinear orders", "method": {"name": "r²SCAN", "program": "dft", "known_error": "On compounds whose moments are Gd's in our tests, it told rightly whether a magnet has a net moment or is an antiferromagnet in 74 of 88, and gave a net moment to 14 of the 68 antiferromagnets. Its competing phases and elements may have used one too. Put on one zero, their energies agreed within 0.13 meV per atom in nine of ten, but about one magnetic run in fifty ended in another state."}, "notes": ["The moments are spins alone, and a site's is that within a sphere whose radius is about 0.4 of its atom's shortest bond.", "r²SCAN can choose the wrong magnetic order in a metal."], "caution": "Some of these results are doubtful; see the notes after them.", "structure": {"cell": {"a": 7.396, "c": 4.263}, "sites": [["Gd", "4g", 0.179, 0.679, 0], ["In", "2b", 0, 0, 0.5], ["Ge", "4h", 0.3799, 0.8799, 0.5]], "relaxed_in": "r²SCAN", "starting_structure": "a measured one from the Crystallography Open Database"}, "values": {"magnetic_order": "antiferromagnetic", "kind_of_order_is_decided_in_this_method": true, "net_moment_μB_per_formula_unit": 0.0, "site_moments_μB": {"Gd": [7.12, -7.12]}, "list_of_orders": [{"order": "the ground state's order (spins opposed in none of the Gd–Gd pairs at 3.77 Å, none at 3.87 Å and all at 4.23 Å)", "energy_meV_per_magnetic_atom": -22}, {"order": "spins opposed in none of the Gd–Gd pairs at 3.77 Å, all at 3.87 Å and all at 4.23 Å", "energy_meV_per_magnetic_atom": -19.9}, {"order": "spins opposed in all of the Gd–Gd pairs at 3.77 Å, half at 3.87 Å and none at 4.23 Å", "energy_meV_per_magnetic_atom": -13.4}, {"order": "spins opposed in none of the Gd–Gd pairs at 3.77 Å, half at 3.87 Å and none at 4.23 Å", "energy_meV_per_magnetic_atom": -9.1}, {"order": "parallel spins", "energy_meV_per_magnetic_atom": 0}]}, "ground_state": {"method": "r²SCAN", "program": "dft", "energy_above_hull_meV_per_atom": 0}, "notes_on_the_results": {"notes": ["By their coarse meshes of k-points, the list's energies can be several meV off.", "Learned potentials relaxed some other structures of this formula and put them higher, and DFT didn't calculate them, so one may still be lower.", "Spins are parallel out to 3.84 Å, and opposed in all of the Gd–Gd pairs at 4.26 Å and in none at 5.44 Å. The spins form alternating (001) layers, 4.3 Å apart.", "This is the lowest state found from 11 collinear starts. The list's distances and energies, per Gd, are from rougher runs with fewer k-points, on the structure relaxed from parallel spins. With the two compared states relaxed and with the full k-points, this state lies 22 meV per Gd below parallel spins. The list leaves out further states, from −8.2 up."]}}